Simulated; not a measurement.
{"formula": "SrCaPd4In2", "space_group": "P-6m2", "property": "orbital make-up of the electronic states", "method": {"name": "r²SCAN, with Löwdin's projections of the states", "program": "our DFT code", "known_error": "In our tests on 61 crystals, our DFT code and VASP agreed within 0.05 eV on a centre and 1 point on a share nine times in ten, but another choice of orbitals often changes a share by 10 to 60% of itself, and typically moves a centre by 0.1 eV, or by 0.3 for an early metal's d and 0.7 for a metal's p."}, "notes": ["Our DFT code projects the states on free atoms' orbitals, made orthogonal by Löwdin's method, and our own script averages over energy, so counts and shares are approximate.", "A shell's centre is the mean energy of the middle 80% of its filled states, over all its element's atoms, and its marks are the means around their 10% and 90% points. Its count includes its share of the bonds, so a formally empty shell has one too.", "Energies are from the Fermi level, and states are counted down to −12 eV, or −17 for In 5s and In 5p. A shell may have gaps between its marks, so its centre is a mean and needn't be a level. Weight in a distant band can pull a mark far out, and the centre too.", "Densities of states are of both spins, and are converged to about 5%, except beside narrow peaks and in dips. Those at the Fermi level are averaged over about 0.1 eV, so beside a steep edge they take in its tail.", "The rest of the states lies in shells that aren't named, such as most elements' outer s, or in no orbital, as between the atoms. Most metals' empty p shells aren't projected on, so their neighbours' counts and shares take in part of that weight.", "The empty d shells of Sr and Ca are projected on for the shares, and not for the counts.", "The d shells of Sr and Ca are wide enough to take in part of the neighbours' states, so their weight at the Fermi level can be too high.", "These states are calculated without spin–orbit coupling, which would split In 5p."], "values": {"filled_shells": {"Pd 4d": {"electrons_per_atom": 9.5, "centre_eV": -2.88, "lower_mark_eV": -4.0, "upper_mark_eV": -1.9}, "In 5s": {"electrons_per_atom": 1.4, "centre_eV": -5.82, "lower_mark_eV": -7.3, "upper_mark_eV": -1.3}, "In 5p": {"electrons_per_atom": 2.2, "centre_eV": -2.7, "lower_mark_eV": -4.5, "upper_mark_eV": -0.4}}, "states_at_the_fermi_level_per_eV_per_atom": 0.4, "mean_states_per_eV_per_atom_in_ranges_from_the_fermi_level": {"−1.5 to 0 eV": 0.37, "−0.3 to 0 eV": 0.37, "0 to 0.3 eV": 0.46, "0 to 1.5 eV": 0.46}, "shares_at_the_fermi_level_percent": {"In 5p": 37, "Pd 4d": 21, "Sr 4d": 11, "Ca 3d": 8, "In 5s": 4, "the rest": 19}, "states_at_the_fermi_level_per_eV_per_atom_of_its_element": {"Sr 4d": 0.37, "Ca 3d": 0.25, "Pd 4d": 0.17, "In 5s": 0.065, "In 5p": 0.58}}, "structure": {"cell": {"a": 4.6, "c": 9.644}, "sites": [["Sr", "1a", 0, 0, 0], ["Ca", "1d", "1/3", "2/3", 0.5], ["Pd", "2g", 0, 0, 0.331], ["Pd", "2h", "1/3", "2/3", 0.2003], ["In", "2i", "2/3", "1/3", 0.2637]], "relaxed_in": "r²SCAN", "starting_structure": "a calculated one from the Open Quantum Materials Database"}, "ground_state": {"method": "r²SCAN", "program": "our DFT code", "energy_above_hull_meV_per_atom": 21, "magnetic_order": "none"}, "notes_on_the_results": {"notes": ["Within 1.5 eV of the Fermi level the density of states, per eV and atom and averaged over about 0.1 eV, is highest (0.57) at the upper end of that range. Within 1.5 eV of the Fermi level it is lowest (0.30) at −0.75 eV."]}, "run_times": {"this_property": ["Our DFT code, r²SCAN single point with density of states, 2 runs (8 atoms, 324 k-points, 2,023-point k-mesh for the density of states): 74 s each on 4 vCPUs (AMD EPYC).", "Of these, the runs added for the analysis of the shells (methods run: r²SCAN) used 4.9 vCPU-minutes.", "Of these, the runs added for the analysis of the Fermi level (methods run: r²SCAN) used 4.9 vCPU-minutes.", "A calculation may also rest on runs that weren't added for it."]}}